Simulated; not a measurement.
{"material": "rutile TiO₂ with 2 La for Ti and 2 Cl for O in 8 formula units, in the lowest arrangement found, stress-free", "wanted": "its energy against competing phases", "series": ["rutile TiO₂ with 2 La for Ti in 8 formula units, made neutral, in the lowest arrangement found, stress-free: what makes it neutral changes", "rutile TiO₂ with 2 M for Ti and 2 Cl for O in 8 formula units, in the lowest arrangement found, stress-free: M changes", "rutile TiO₂ with n times 1 La for Ti and 1 Cl for O, in the lowest arrangement found, stress-free: the share changes"], "method": "Plane-wave PAW DFT in VASP 6.6.1 (a patched build, r10 and r13), at 0 K and without spin, in a neutral periodic cell, Ti₆La₂O₁₄Cl₂. It has a cutoff of 600 eV, mostly the GW potentials, a correction for Pulay stress, and 16 k-points, moved a quarter of a step off Γ. The learned potential PET-MAD relaxed all 96 distinct arrangements of the added and missing atoms. It then searched for distortions from 222 shaken starts, and PBEsol relaxed its lowest 3 minima and went on from the lowest. The arrangements had two searches, of which the second and longer favoured symmetric ones, and replaced the first only if PBEsol put it 3 meV per formula unit lower. Each functional relaxed the atoms and the lattice itself, and went on downhill wherever a vibration at Γ was unstable, alone or with a strain, whose stiffness was taken from the learned potential. So only distortions with this cell's period were tried. PBEsol had put another form of the rutile cell, with 5.3% less volume, within 2 meV per formula unit of its own, so r²SCAN+rVV10 and the LDA then relaxed it too. Since the functionals then had different forms of the rutile cell, PBEsol relaxed another functional's form too. That gave no minimum of this phase over 0.5 meV per formula unit below the one that each functional already had, which may be such a form itself. Each functional's values are for the lowest minimum of this phase that it reached, to within 0.5 meV per formula unit, and any force constants that it takes from PBEsol are for PBEsol's own relaxation of that form or of its start. Each other phase has its own search and relaxations, in a cell and on a k-mesh of its own. The α-PbO₂-type cell had no test of its vibrations in DFT. HSE06's energies are for the r²SCAN+rVV10 structures, as PBEsol's on a fine k-mesh plus the hybrid's change from it on a coarse one. For the rutile cell it has the lower of two: on the form that r²SCAN+rVV10 kept, and on that functional's relaxation of the one that PBEsol had chosen.", "definitions": "A formula unit is that of the undoped host, TiO₂, with its share of any added or missing atoms. Energies have no zero-point or thermal part, and no surfaces. A cell's framework is the bonds of the cations on Ti's sites, up to 1.3 times each one's mean length. The cell counts as its phase while it keeps most of the ideal framework's bonds, gains few others, and keeps roughly its shape, so it may be tilted, distorted, or rebuilt around a dopant. Coordinations are Hoppe's effective ones.", "known_errors": ["Against measurements, where the first method is judged by marks that were set beforehand.", "The enthalpy from undoped rutile to anatase, brookite and α-PbO₂-type TiO₂, in r²SCAN+rVV10, PBEsol, the LDA and HSE06: 3 changes are off by 169%, 287%, 240% and 305% of their mean size (mark 50%); the sign is right in 0, 0, 0 and 0 of 3 (mark 100%). That misses.", "Every method here puts undoped anatase, brookite and α-PbO₂-type TiO₂ below rutile, though all three are measured to lie above it.", "In four cases, finer k-meshes moved these energies by up to 1.5 meV per formula unit (6% of that difference), and HSE06's by up to 4 meV (1% of that one).", "A doped cell is one arrangement, and not an average over them. So the arrangement, and the cell's shape, can decide the sign of a change, and of a trend with the share.", "The learned potential slightly favours polar forms. Of the first 135 cells that were searched again from another seed, two ended lower, by 1 and 4 meV per formula unit. "], "doubts": ["Some of these results are doubtful; see the notes after them."], "the anatase phase's energy over the rutile one's, in meV per formula unit": {"r²SCAN+rVV10": 24.0, "PBEsol": -11.1, "LDA": 13.5, "HSE06": -1.8, "methods_agree_on_the_sign": "no"}, "the α-PbO₂-type phase's energy over the rutile one's, in meV per formula unit": {"r²SCAN+rVV10": -129.3, "PBEsol": -119.8, "LDA": -130.5, "HSE06": -104.4, "methods_agree_on_the_sign": "yes"}, "changes": {"from": "rutile TiO₂, stress-free", "the anatase phase's energy over the rutile one's, in meV per formula unit": {"r²SCAN+rVV10": 28.3, "PBEsol": 51.7, "LDA": 48.1, "HSE06": 89.5, "methods_agree_on_the_sign": "yes"}, "the α-PbO₂-type phase's energy over the rutile one's, in meV per formula unit": {"r²SCAN+rVV10": -102.7, "PBEsol": -97.4, "LDA": -102.0, "HSE06": -98.2, "methods_agree_on_the_sign": "yes"}}, "each_phase_in_r²SCAN+rVV10": {"rutile": {"space_group": "Cm", "a_b_c_A": [4.984, 4.984, 3.228], "volume_per_formula_unit_A3": 39.4, "mean_bond_A_and_coordination": {"Ti": [1.899, 4.6], "La": [2.414, 5.7]}, "framework's_bonds": {"ideal": 48, "lost": 5, "new": 2}, "largest_shift_from_an_ideal_site_A": 0.8, "HSE06_gap_eV": 3.96}, "anatase": {"space_group": "P-1", "a_b_c_A": [3.893, 3.936, 11.119], "volume_per_formula_unit_A3": 41.47, "mean_bond_A_and_coordination": {"La": [2.45, 5.9], "Ti": [1.897, 4.6]}, "framework's_bonds": {"ideal": 48, "lost": 6, "new": 2}, "largest_shift_from_an_ideal_site_A": 1.31, "HSE06_gap_eV": 4.41}, "α-PbO₂-type": {"space_group": "P2_1", "a_b_c_A": [5.439, 5.654, 5.15], "volume_per_formula_unit_A3": 38.86, "mean_bond_A_and_coordination": {"La": [2.479, 6.2], "Ti": [1.902, 4.6]}, "framework's_bonds": {"ideal": 48, "lost": 6, "new": 6}, "largest_shift_from_an_ideal_site_A": 1.17, "HSE06_gap_eV": 4.49}}, "notes_on_the_results": {"doubts": ["The rutile cell ends in another form in PBEsol than in r²SCAN+rVV10 and the LDA, so their values are for different structures, in which some distances differ by about 1.7 Å or more, even at one volume.", "From some starts the learned potential relaxed the rutile cell into another structure, which it put about 17 meV per formula unit lower, so that cell is probably only metastable.", "The rutile cell is partly rebuilt, since in r²SCAN+rVV10, PBEsol and the LDA its framework has 2 bonds that the ideal phase lacks.", "The functionals end in different forms of the rutile cell, whose framework's bonds number 45 in r²SCAN+rVV10, 43 in PBEsol and 46 in the LDA.", "From some starts the learned potential relaxed the anatase cell into another structure, which it put about 100 meV per formula unit lower, so that cell is probably only metastable.", "The anatase cell is partly rebuilt, since its framework has 2 bonds that the ideal phase lacks.", "The α-PbO₂-type cell is partly rebuilt, since its framework has 6 bonds that the ideal phase lacks.", "HSE06's energy for the rutile cell isn't for the form that r²SCAN+rVV10 kept, but for another of that functional's relaxed forms, which HSE06 puts 21 meV per formula unit lower."]}, "run_times": ["a search with the learned potential PET-MAD, 3 runs (24 atoms): 220 to 266 s each on 16 vCPUs (AMD EPYC).", "a search with the learned potential PET-MAD, 3 runs (24 atoms): 289 to 388 s each on 32 vCPUs (AMD EPYC, Intel Xeon).", "PBEsol relaxation in VASP, 16 runs (24 atoms): 114 to 1,268 s each on 16 vCPUs (AMD EPYC, Intel Xeon).", "PBEsol forces on displaced atoms in VASP, 43 runs (24 atoms): 808 to 1,748 s each on 16 vCPUs (AMD EPYC, Intel Xeon).", "r²SCAN+rVV10 relaxation in VASP, 10 runs (24 atoms): 440 to 1,791 s each on 16 vCPUs (AMD EPYC, Intel Xeon).", "PBEsol permittivity and Born charges by perturbation theory in VASP, 4 runs (24 atoms): 1,060 to 1,913 s each on 16 vCPUs (AMD EPYC, Intel Xeon).", "r²SCAN+rVV10 forces on displaced atoms in VASP, 18 runs (24 atoms): 878 to 1,678 s each on 16 vCPUs (AMD EPYC, Intel Xeon).", "LDA relaxation in VASP, 5 runs (24 atoms): 144 to 1,233 s each on 16 vCPUs (AMD EPYC, Intel Xeon).", "LDA forces on displaced atoms in VASP, 10 runs (24 atoms): 308 to 1,336 s each on 16 vCPUs (AMD EPYC, Intel Xeon).", "r²SCAN+rVV10 relaxation under constant forces in VASP, 2 runs (24 atoms): 1,574 to 2,237 s each on 16 vCPUs (AMD EPYC, Intel Xeon).", "r²SCAN+rVV10 levels on a fine mesh in VASP (24 atoms): 763 s on 16 vCPUs (AMD EPYC).", "PBEsol relaxation under constant forces in VASP, 2 runs (24 atoms): 316 to 453 s each on 16 vCPUs (AMD EPYC).", "PBEsol levels on a fine mesh in VASP, 5 runs (24 atoms): 256 to 455 s each on 16 vCPUs (AMD EPYC, Intel Xeon).", "LDA permittivity and Born charges by perturbation theory in VASP (24 atoms): 1,593 s on 16 vCPUs (Intel Xeon).", "LDA relaxation under constant forces in VASP, 2 runs (24 atoms): 763 to 887 s each on 16 vCPUs (AMD EPYC).", "LDA levels on a fine mesh in VASP (24 atoms): 256 s on 16 vCPUs (AMD EPYC).", "HSE06 single point in VASP, 4 runs (24 atoms): 529 to 837 s each on 32 vCPUs (AMD EPYC, Intel Xeon).", "dielectric-dependent hybrid single point in VASP (24 atoms): 738 s on 32 vCPUs (Intel Xeon).", "a relaxation with the learned potential PET-MAD, 2 runs (24 atoms): 40 to 60 s each on 8 vCPUs (AMD EPYC)."]}